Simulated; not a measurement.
{"formula": "BaPtGaSn2", "space_group": "I4mm", "property": "relaxed structure and formation energy", "method": {"name": "r²SCAN", "program": "our DFT code", "known_error": "On alloys and other crystals with few anions or none in our tests, it missed measured formation enthalpies by 0.05 eV per atom and volumes by 1.5% on average. Its competing phases and elements may have used any of our builds. Put on one zero, their energies agreed within 0.13 meV per atom in nine of ten, but about one magnetic run in fifty ended in another state."}, "notes": ["A learned potential took the relaxation's first steps, and DFT finished it. No distortion of lower symmetry was looked for, except any that an order of spins or orbitals brings, so the crystal may be unstable against one.", "The values with spin–orbit coupling rest on a further run, with no atom moved. All the others leave it out. In our tests on six compounds, our DFT code and VASP differed by 0.01 eV per atom on average in the coupling's effect on the formation energy.", "The hull is built from a list of measured and predicted phases of these elements, in the same method. Most of those were relaxed by a learned potential and then loosely by DFT, which in a few left the potential's cell as it was.", "In our tests the cohesive energies of 22 transition metals missed by 0.4 eV per atom on average, and a compound carries its elements' errors in proportion.", "The states at the Fermi level are averaged over about 0.1 eV.", "The formation energy is relative to bcc Ba, fcc Pt, α-Ga and grey Sn.", "Our list of phases has no other structure of this formula, so none was compared.", "r²SCAN puts grey tin, the reference for Sn, about 0.1 eV per atom too far below white tin, the metal (against the real difference in Mehl et al., arXiv:2010.07168). So a metal's formation energy can be about 0.1 eV too high for each Sn atom, as our fit to measured intermetallics also finds, with a wide scatter. That changes its energy above the hull only where elemental Sn is a competing phase."], "values": {"formation_energy_eV_per_atom": -0.745, "energy_above_hull_meV_per_atom": 0, "cohesive_energy_eV_per_atom": 4.16, "band_gap_eV": 0.0, "states_at_fermi_level_per_eV_per_atom": 0.3, "unenhanced_sommerfeld_coefficient_mJ_per_K2_per_mol_of_atoms": 0.72, "density_g_per_cm3": 8.42, "volume_Å3_per_atom": 25.24, "magnetic_order": "none", "formation_energy_with_spin_orbit_eV_per_atom": -0.735, "band_gap_with_spin_orbit_eV": 0.0, "states_at_fermi_level_with_spin_orbit_per_eV_per_atom": 0.31, "dimensions_of_bonding": 3, "is_polar": true, "nearest_neighbours_Å": {"Pt–Ga": 2.48, "Pt–Sn": 2.7, "Ba–Ga": 3.52}, "neighbours": {"Ba": "4 Ga at 3.52 Å, 8 Sn (4 at 3.61 and 4 at 3.68 Å) and 4 Pt at 3.72 Å", "Pt": "1 Ga at 2.48 Å, 4 Sn at 2.70 Å and 4 Ba at 3.72 Å", "Ga": "1 Pt at 2.48 Å, 4 Sn at 2.97 Å and 4 Ba at 3.52 Å", "Sn": "2 Pt at 2.70 Å, 2 Ga at 2.97 Å, 4 Sn at 3.39 Å and 4 Ba (2 at 3.61 and 2 at 3.68 Å) [distorted cuboctahedron]"}, "lowest_mixture_of_other_formulas": [{"formula": "BaPtSn3", "space_group": "I4mm", "share_of_atoms": 0.5, "formation_energy_eV_per_atom": -0.734, "structure_is_from": "the Materials Project"}, {"formula": "BaPt2Ga4", "space_group": "Pnma", "share_of_atoms": 0.35, "formation_energy_eV_per_atom": -0.76, "structure_is_by_analogy": true}, {"formula": "BaSn2", "space_group": "P-3m1", "share_of_atoms": 0.15, "formation_energy_eV_per_atom": -0.696, "structure_is_from": "the Materials Project"}], "energy_above_that_mixture_meV_per_atom": -8}, "structure": {"cell": {"a": 4.791, "c": 10.993}, "sites": [["Ba", "2a", 0, 0, 0], ["Pt", "2a", 0, 0, 0.3603], ["Ga", "2a", 0, 0, 0.586], ["Sn", "4b", 0, 0.5, 0.2462]], "relaxed_in": "r²SCAN", "before_relaxation": {"source": "a calculated one, made by putting other elements into a structure from the Materials Project or the Crystallography Open Database and relaxing it with the learned potential PET-OMat", "space_group": "I4mm", "cell": {"a": 4.813, "c": 11.206}, "sites": [["Ba", "2a", 0, 0, 0], ["Pt", "2a", 0, 0, 0.3621], ["Ga", "2a", 0, 0, 0.5856], ["Sn", "4b", 0, 0.5, 0.2468]]}}, "notes_on_the_results": {"notes": ["No moments survive from a start with parallel spins."]}, "run_times": {"relaxation_and_ground_state": ["The learned potential PET-MAD, first guess at the structure, which DFT may not use (5 atoms): 17 s on 4 vCPUs (AMD EPYC).", "Our DFT code, r²SCAN single point, 4 runs (5 atoms): from 6 s (256 k-points, light settings) to 16 s (256 k-points, spin-polarised, light settings) on 4 vCPUs (AMD EPYC), summing to 48 s.", "Our DFT code, r²SCAN relaxation (5 atoms, 288 k-points, 5 steps): 23 s on 4 vCPUs (AMD EPYC).", "Our DFT code, r²SCAN relaxation (5 atoms, 800 k-points, 5 steps): 12 s on 16 vCPUs (AMD EPYC).", "Our DFT code, r²SCAN single point with band energies (5 atoms, 400 k-points, bands at 153 k-points): 30 s on 4 vCPUs (AMD EPYC).", "Our DFT code, r²SCAN single point with density of states (5 atoms, 147 k-points, 1,176-point k-mesh for the density of states): 17 s on 4 vCPUs (AMD EPYC).", "Our DFT code, r²SCAN+SOC single point with density of states (5 atoms, 147 k-points, 1,176-point k-mesh for the density of states): 17 s on 16 vCPUs (AMD EPYC).", "Together these used 17 vCPU-minutes."]}}